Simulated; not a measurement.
{"series": "Ions by the loss of Et from SnHEtₙ, in the gas", "what_changes": "the number of Et ligands, n", "about": "These values are gathered from the members' own records, and the series may have further members that aren't given here. A pair of members is compared in the methods that have both. The methods disagree on it if two put it in opposite orders, each by more than any stated margin, and it's otherwise too close to tell if one is within that margin. Signs are counted likewise. A percentage is null where the mean size is within the margin. Agreement between methods doesn't show that they're right.", "quantities": [{"quantity": "the threshold at 0 K of dissociative attachment, with the electron on what is lost, in eV", "methods_and_checks": ["A threshold is the least energy that an electron has to bring for the parts at rest, with no barrier or resonance calculated, and a negative one means that the step gives out energy. Single points in PySCF, in a triple-zeta basis with diffuse functions (quadruple zeta for CCSD(T)), on ωB97X-D3(BJ) structures, with a shared spin–orbit shift and, unless the value is vertical, zero-point energy. A member may never have been made. Each ion has the lowest form that any start reached. Other isomers weren't searched for, and may lie lower. Thresholds of attachment aren't checked against measurements."], "members": [{"member": "e⁻ + SnHEt → SnH + C2H5⁻", "ωB97M-V": 2.34, "PBE0-D3(BJ)": 2.43, "r²SCAN-D4": 2.33, "B2GP-PLYP-D3(BJ)": 2.44, "CCSD(T)": 2.36}, {"member": "e⁻ + SnHEt2 → SnHEt + C2H5⁻", "ωB97M-V": 1.78, "PBE0-D3(BJ)": 1.93, "r²SCAN-D4": 1.92, "B2GP-PLYP-D3(BJ)": 1.83, "CCSD(T)": 1.78}, {"member": "e⁻ + SnHEt3 → SnHEt2 + C2H5⁻", "ωB97M-V": 2.99, "PBE0-D3(BJ)": 3.02, "r²SCAN-D4": 2.87, "B2GP-PLYP-D3(BJ)": 3.06, "CCSD(T)": 3.03}], "agreement": {"margin": 0.05, "all methods": {"on_each_member's_sign": {"agree": 3, "disagree": 0}, "on_each_pair's_order": {"agree": 3, "disagree": 0}}, "PBE0-D3(BJ) against ωB97M-V": {"on_each_member's_sign": {"agree": 3, "disagree": 0}, "on_each_pair's_order": {"agree": 3, "disagree": 0}, "mean_difference": 0.09, "mean_absolute_difference_as_percent_of_the_mean_size": 3.8, "mean_absolute_difference_in_changes_between_members_as_percent_of_their_mean_size": 9.9}, "r²SCAN-D4 against ωB97M-V": {"on_each_member's_sign": {"agree": 3, "disagree": 0}, "on_each_pair's_order": {"agree": 3, "disagree": 0}, "mean_difference": 0.00333, "mean_absolute_difference_as_percent_of_the_mean_size": 3.8, "mean_absolute_difference_in_changes_between_members_as_percent_of_their_mean_size": 21.5}, "B2GP-PLYP-D3(BJ) against ωB97M-V": {"on_each_member's_sign": {"agree": 3, "disagree": 0}, "on_each_pair's_order": {"agree": 3, "disagree": 0}, "mean_difference": 0.0733, "mean_absolute_difference_as_percent_of_the_mean_size": 3.1, "mean_absolute_difference_in_changes_between_members_as_percent_of_their_mean_size": 4.1}, "CCSD(T) against ωB97M-V": {"on_each_member's_sign": {"agree": 3, "disagree": 0}, "on_each_pair's_order": {"agree": 3, "disagree": 0}, "mean_difference": 0.02, "mean_absolute_difference_as_percent_of_the_mean_size": 0.8, "mean_absolute_difference_in_changes_between_members_as_percent_of_their_mean_size": 3.3}}}, {"quantity": "the threshold at 0 K of dissociative ionisation, in eV", "methods_and_checks": ["A threshold is the least energy that an electron has to bring for the parts at rest, with no barrier or resonance calculated, and a negative one means that the step gives out energy. Single points in PySCF, in a triple-zeta basis with diffuse functions (quadruple zeta for CCSD(T)), on ωB97X-D3(BJ) structures, with a shared spin–orbit shift and, unless the value is vertical, zero-point energy. A member may never have been made. Each ion has the lowest form that any start reached. Other isomers weren't searched for, and may lie lower. The check that follows covers only the members that are marked as within it. On 16 measured thresholds of dissociative ionisation (of halomethanes, three hydrides and three carbonyls), ωB97M-V is off by a mean of 0.25 eV (2.1%), which passes the limit of 3% that was set beforehand, as do its trends."], "members": [{"member": "e⁻ + SnHEt → SnH⁺ + C2H5 + 2 e⁻", "ωB97M-V": 9.37, "PBE0-D3(BJ)": 9.39, "r²SCAN-D4": 9.36, "B2GP-PLYP-D3(BJ)": 9.36, "CCSD(T)": 9.44}, {"member": "e⁻ + SnHEt2 → SnHEt⁺ + C2H5 + 2 e⁻", "ωB97M-V": 9.38, "PBE0-D3(BJ)": 9.29, "r²SCAN-D4": 9.2, "B2GP-PLYP-D3(BJ)": 9.33, "CCSD(T)": 9.5}, {"member": "e⁻ + SnHEt3 → SnHEt2⁺ + C2H5 + 2 e⁻", "ωB97M-V": 9.24, "PBE0-D3(BJ)": 9.11, "r²SCAN-D4": 9.02, "B2GP-PLYP-D3(BJ)": 9.19, "CCSD(T)": 9.35}], "agreement": {"margin": 0.05, "all methods": {"on_each_member's_sign": {"agree": 3, "disagree": 0}, "on_each_pair's_order": {"agree": 2, "disagree": 1}}, "PBE0-D3(BJ) against ωB97M-V": {"on_each_member's_sign": {"agree": 3, "disagree": 0}, "on_each_pair's_order": {"agree": 2, "disagree": 0, "too_close_to_tell": 1}, "mean_difference": -0.0667, "mean_absolute_difference_as_percent_of_the_mean_size": 0.9, "mean_absolute_difference_in_changes_between_members_as_percent_of_their_mean_size": 107.1}, "r²SCAN-D4 against ωB97M-V": {"on_each_member's_sign": {"agree": 3, "disagree": 0}, "on_each_pair's_order": {"agree": 2, "disagree": 0, "too_close_to_tell": 1}, "mean_difference": -0.137, "mean_absolute_difference_as_percent_of_the_mean_size": 1.5, "mean_absolute_difference_in_changes_between_members_as_percent_of_their_mean_size": 150.0}, "B2GP-PLYP-D3(BJ) against ωB97M-V": {"on_each_member's_sign": {"agree": 3, "disagree": 0}, "on_each_pair's_order": {"agree": 2, "disagree": 0, "too_close_to_tell": 1}, "mean_difference": -0.0367, "mean_absolute_difference_as_percent_of_the_mean_size": 0.4, "mean_absolute_difference_in_changes_between_members_as_percent_of_their_mean_size": 28.6}, "CCSD(T) against ωB97M-V": {"on_each_member's_sign": {"agree": 3, "disagree": 0}, "on_each_pair's_order": {"agree": 2, "disagree": 0, "too_close_to_tell": 1}, "mean_difference": 0.1, "mean_absolute_difference_as_percent_of_the_mean_size": 1.1, "mean_absolute_difference_in_changes_between_members_as_percent_of_their_mean_size": 35.7}}}, {"quantity": "the threshold at 0 K of dissociative attachment, with the electron on what remains, in eV", "methods_and_checks": ["A threshold is the least energy that an electron has to bring for the parts at rest, with no barrier or resonance calculated, and a negative one means that the step gives out energy. Single points in PySCF, in a triple-zeta basis with diffuse functions (quadruple zeta for CCSD(T)), on ωB97X-D3(BJ) structures, with a shared spin–orbit shift and, unless the value is vertical, zero-point energy. A member may never have been made. Each ion has the lowest form that any start reached. Other isomers weren't searched for, and may lie lower. Thresholds of attachment aren't checked against measurements."], "members": [{"member": "e⁻ + SnHEt → SnH⁻ + C2H5", "ωB97M-V": 1.02, "PBE0-D3(BJ)": 0.83, "r²SCAN-D4": 0.57, "B2GP-PLYP-D3(BJ)": 1.02, "CCSD(T)": 0.96}, {"member": "e⁻ + SnHEt2 → SnHEt⁻ + C2H5", "ωB97M-V": 0.58, "PBE0-D3(BJ)": 0.51, "r²SCAN-D4": 0.33, "B2GP-PLYP-D3(BJ)": 0.55, "CCSD(T)": 0.55}, {"member": "e⁻ + SnHEt3 → SnHEt2⁻ + C2H5", "ωB97M-V": 1.09, "PBE0-D3(BJ)": 1.06, "r²SCAN-D4": 0.82, "B2GP-PLYP-D3(BJ)": 1.08, "CCSD(T)": 1.09}], "agreement": {"margin": 0.05, "all methods": {"on_each_member's_sign": {"agree": 3, "disagree": 0}, "on_each_pair's_order": {"agree": 3, "disagree": 0}}, "PBE0-D3(BJ) against ωB97M-V": {"on_each_member's_sign": {"agree": 3, "disagree": 0}, "on_each_pair's_order": {"agree": 3, "disagree": 0}, "mean_difference": -0.0967, "mean_absolute_difference_as_percent_of_the_mean_size": 10.8, "mean_absolute_difference_in_changes_between_members_as_percent_of_their_mean_size": 31.4}, "r²SCAN-D4 against ωB97M-V": {"on_each_member's_sign": {"agree": 3, "disagree": 0}, "on_each_pair's_order": {"agree": 3, "disagree": 0}, "mean_difference": -0.323, "mean_absolute_difference_as_percent_of_the_mean_size": 36.1, "mean_absolute_difference_in_changes_between_members_as_percent_of_their_mean_size": 39.2}, "B2GP-PLYP-D3(BJ) against ωB97M-V": {"on_each_member's_sign": {"agree": 3, "disagree": 0}, "on_each_pair's_order": {"agree": 3, "disagree": 0}, "mean_difference": -0.0133, "mean_absolute_difference_as_percent_of_the_mean_size": 1.5, "mean_absolute_difference_in_changes_between_members_as_percent_of_their_mean_size": 5.9}, "CCSD(T) against ωB97M-V": {"on_each_member's_sign": {"agree": 3, "disagree": 0}, "on_each_pair's_order": {"agree": 3, "disagree": 0}, "mean_difference": -0.03, "mean_absolute_difference_as_percent_of_the_mean_size": 3.3, "mean_absolute_difference_in_changes_between_members_as_percent_of_their_mean_size": 11.8}}}]}